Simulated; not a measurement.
{"formula": "Hf2ON2", "space_group": "P1", "property": "effective masses", "method": {"name": "r²SCAN without spin–orbit coupling or phonons, as the bare bands' conductivity masses, averaged over each edge's carriers at 300 K", "program": "The DFT code and BoltzTraP2 26.3.1", "known_error": "In our tests against HSE06 with spin–orbit coupling, r²SCAN's mean masses were 8% off for the electrons of 12 semiconductors and 13% off for the holes of nine, which were mostly too light."}, "notes": ["A carrier's mass is the harmonic mean over directions.", "The distance to the next band is the least at one k-point, among the states within 0.1 eV of the edge.", "Coordinates of k are in the reciprocal axes of the conventional cell.", "The remaining notes are on the crystal's structure and ground state.", "The gap in r²SCAN is typically 20 to 30% too narrow, by our tests."], "caution": "The crystal's structure or ground state is in some doubt; see the notes after the results.", "structure": {"cell": {"a": 8.693, "b": 8.696, "c": 8.709, "alpha": 109.6, "beta": 109.27, "gamma": 109.42}, "sites": [["Hf", "1a", 0, 0, 0], ["Hf", "1a", 0.0063, 0.507, 0.5005], ["Hf", "1a", 0.0422, 0.7741, 0.3105], ["Hf", "1a", 0.2166, 0.7402, 0.0307], ["Hf", "1a", 0.2457, 0.5287, 0.2712], ["Hf", "1a", 0.2591, 0.0355, 0.7855], ["Hf", "1a", 0.2998, 0.3186, 0.5341], ["Hf", "1a", 0.4644, 0.2854, 0.2512], ["Hf", "1a", 0.4997, 0.5625, 0.058], ["Hf", "1a", 0.5095, 0.061, 0.5612], ["Hf", "1a", 0.5451, 0.7922, 0.8243], ["Hf", "1a", 0.7182, 0.2462, 0.0296], ["Hf", "1a", 0.7448, 0.0226, 0.2746], ["Hf", "1a", 0.7569, 0.5432, 0.782], ["Hf", "1a", 0.803, 0.8299, 0.5496], ["Hf", "1a", 0.9723, 0.2832, 0.746], ["O", "1a", 0.0313, 0.2581, 0.5185], ["O", "1a", 0.2389, 0.0724, 0.5471], ["O", "1a", 0.2709, 0.9996, 0.0224], ["O", "1a", 0.2834, 0.5749, 0.5563], ["O", "1a", 0.5324, 0.5703, 0.3312], ["O", "1a", 0.7261, 0.2728, 0.3005], ["O", "1a", 0.7728, 0.3066, 0.8329], ["O", "1a", 0.787, 0.7941, 0.2708], ["N", "1a", 0.0195, 0.7623, 0.554], ["N", "1a", 0.0344, 0.0818, 0.7986], ["N", "1a", 0.2169, 0.265, 0.2518], ["N", "1a", 0.2237, 0.4866, 0.0122], ["N", "1a", 0.2989, 0.8057, 0.3202], ["N", "1a", 0.4806, 0.9857, 0.7644], ["N", "1a", 0.4842, 0.813, 0.0503], ["N", "1a", 0.4979, 0.3056, 0.0179], ["N", "1a", 0.5123, 0.5193, 0.8142], ["N", "1a", 0.5303, 0.29, 0.5092], ["N", "1a", 0.7164, 0.0261, 0.5121], ["N", "1a", 0.7397, 0.758, 0.7324], ["N", "1a", 0.8013, 0.0466, 0.0601], ["N", "1a", 0.9804, 0.7739, 0.0561], ["N", "1a", 0.9816, 0.495, 0.2333], ["N", "1a", 0.9936, 0.5401, 0.7462]], "relaxed_in": "r²SCAN", "starting_structure": "a calculated one from the Materials Project"}, "values": {"electron_mass_mₑ": 0.72, "electron_masses_by_direction_mₑ": {"at 7° from [011]": 0.59, "at 10° from [110]": 0.75, "at 10° from [101]": 0.87}, "electron_density_of_states_mass_mₑ": 0.72, "effective_density_of_conduction_states_at_300_K_per_cm3": 1.5e+19, "conduction_bottom_at": "Γ", "distance_to_the_next_conduction_band_eV": 0.63, "hole_mass_mₑ": 1.9, "hole_masses_by_direction_mₑ": {"at 11° from [011]": 1.0, "at 11° from [01−1]": 2.7, "at 6° from the normal to the bc plane": 3.5}, "hole_density_of_states_mass_mₑ": 2.3, "effective_density_of_valence_states_at_300_K_per_cm3": 9e+19, "valence_top_at": "zone-boundary point k = (0.5, −0.5, 0.5)", "distance_to_the_next_valence_band_eV": 0.06}, "ground_state": {"method": "r²SCAN", "program": "dft", "energy_above_hull_meV_per_atom": 6, "magnetic_order": "none"}, "notes_on_the_results": {"notes": ["The remaining notes are on the crystal's structure and ground state.", "The crystal lies 6 meV per atom above another structure of this formula, one from the Materials Project in space group P1 too but with its atoms arranged differently."]}, "run_times": {"this_property": ["r²SCAN single point with band energies, 5 runs (40 atoms, 3×3×3 k-mesh): from 91 s (bands at 63 k-points) to 9.8 min (bands at 320 k-points) on 16 vCPUs (Intel Xeon), summing to 28 min.", "BoltzTraP2, band interpolation and Boltzmann transport (40 atoms, 6 bands, 588 irreducible k-points): 7 s on 4 vCPUs (AMD EPYC).", "Together these used 7.5 vCPU-hours."]}}